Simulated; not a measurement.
{"subject": "A step of wet etching: the Si–N bond of Si(NH₂)₃–NH₂, attacked in water by water, with 2 further water molecules", "context": "The cluster is a free molecule that stands for one site of silicon nitride, with no lattice to hold it. The etchant is met in rinses and every aqueous bath. Clusters and etchants are crossed systematically, so this needn't be a workable etch, and one step's rate isn't a film's etch rate.", "cluster_smiles": "N[Si:1](N)(N)[NH2:2]", "etchant_smiles": "[OH2:3]", "numbered_atoms": "1 is the centre, 2 leaves it, and 3 or an atom like it attacks. Protons on N, O, S and halogens are free to move, so the names are of the starting forms.", "total_charge": 0, "method": {"search": "A learned potential (OrbMol-v2), with a correction for the solvent that we fitted to DFT, searched at random for the complexes, intermediates and saddles, with protons passing directly or by way of the other molecules. It kept only paths on which the named etchant breaks the named bond, though a water may bind the centre too, and which leave the cluster's other bonds whole. So an attack by another of the molecules, on another bond or on a capping group may be faster. Most of that search ran on a quicker network that we taught to copy the potential, which then refined the lowest. All structures are closed shells, so no path by way of radicals, or of the solid's own electrons and holes, was searched.", "structures_and_vibrations": "B3LYP-D4 in PySCF, in a C-PCM continuum of water with SMD's radii (but at least 2 Å for metals), then converged the lowest candidates, followed each saddle downhill to both its ends by relaxations in short steps, and gave the vibrations, by differences of its forces. Its basis is def2-SVP on H to F, and def2-TZVP on heavier atoms without the main groups' f functions, with diffuse functions on N, chalcogens and halogens. Every structure, vibration and energy here is from DFT or beyond. ", "energies": "Final energies are single points by PySCF, in the def2-TZVPD basis with density fitting, in SMD's continuum of water at 25 °C, with SMD18's radii for Br and I and at least 2 Å for each metal. Elements past Kr have def2's scalar-relativistic core potentials, and there is no other relativity, no spin–orbit coupling and no counterpoise correction. The second continuum is C-PCM, with 1.2 times the van der Waals radii (1.32 Å for H, and at least 2.4 Å for metals) and no surface tensions. The values in a vacuum are on the same structures. There most ions with two or more negative charges don't bind their last electrons, which only the basis holds in. CCSD(T) is a composite estimate of its basis limit in a vacuum, with ωB97M-V's solvation energy added: Hartree–Fock in quadruple zeta, MP2's correlation extrapolated from triple and quadruple zeta (both by PySCF), and Psi4's DLPNO-CCSD(T) less its local MP2 in triple zeta, with its normal cut-offs, but for a tight one on pairs and looser ones on triples. The bases are jun-cc-pV(n+d)Z for H, B to F and Al to Cl, cc-pwCVnZ for the d block, and aug-cc-pwCVnZ less its highest diffuse shell for the heavier p block, with core potentials from Cu on. The d block's outer cores and the heavier p block's d shells are correlated, and other cores are frozen. On 14 small reactions of ours, the local approximation was 0.014 eV (0.6% of their mean size) from canonical CCSD(T) on average, and at most 0.04 eV (3%), and bound every complex a little too weakly.", "charges_and_bond_orders": "Charges, Wiberg's bond orders (both in intrinsic atomic orbitals) and frontier levels are ωB97M-V's in SMD. Atoms are numbered by their lines in that point's own structure, and angles are in degrees.", "free_energies": "A free energy adds to each method's energy the zero-point and thermal terms of a rigid rotor and harmonic oscillator, with Grimme's free-rotor entropy for soft modes, at 1 mol/L. Each state is the lowest arrangement that was found for it, with no symmetry number or entropy of conformers, so values are for one bond. Changes of conformer and of hydrogen bonds, the moves of protons away from an intermediate's centre or within the reactants' and products' complexes, and a metal's uptake of water are all taken to be fast.", "barriers_and_rates": "The barrier is the largest rise in free energy along the path, from the separate reactants, their complex, or any intermediate that is reached before that rise's top. B3LYP-D4, with estimated thermal terms, judges which minima off the path are so reached. But where such a minimum seemed deep enough to raise the barrier, and its way in lay within about 30 kJ/mol of that top, ωB97M-V at 25 °C settles it for all methods. Every method's barrier is along the path that is lowest by ωB97M-V, which needn't be its own lowest. Rates are Eyring's, with no tunnelling or recrossing. The continuum is that of pure water at 25 °C at every temperature, which is a rough stand-in for a hot or concentrated bath, and its own entropy is counted in the energy. Bringing molecules together costs a gas's entropy here, so a barrier from the separate reactants probably grows too fast with temperature, by roughly 15 kJ/mol in 100 K, and these rates give no reliable activation energy."}, "known_errors": "These calculations missed their check against measurements, in every method. On 31 measured rates of molecules in water, ωB97M-V's barriers are 13 kJ/mol (17%) off on average, which is over a hundredfold in rate. It orders 49 of 53 clearly different pairs of molecules' rates rightly, but its differences are about as far off as the measured ones are large. Against 19 etch rates of Si, Ge and their compounds, each taken as one site's barrier, it's 27 kJ/mol (30%) off, and orders only 16 of 21 clear pairs rightly, so it doesn't predict selectivities. Its 22 activation energies are 30 kJ/mol (51%) too low on average. No molecule tested an oxidation, fluoride's attack on Si, or any bond of Si or Ge but Si–O, and nothing tested HfO₂, ZrO₂, a low-k film or any III–V compound but AlN. For Si–N bonds, ωB97M-V's barriers are 38 kJ/mol (40%) too low on average against six etch rates of silicon nitride, and they wrongly make it faster than silica in dilute HF. In our own tests, three new searches in place of the one, with an earlier and less thorough way of following them up, moved 102 barriers by 4 kJ/mol (6%) on average, 13 of them by over 10, and by at most 26. Converging and vibrating the structures again in a triple-zeta basis on every atom moved 21 smaller cases' barriers by 1.2 kJ/mol (1.4%) on average, and by at most 4. The forces leave out the grid's response. Adding it, on a finer grid, moved 34 structures' free energies by 0.3 kJ/mol on average (0.4% of a typical barrier), and by at most 3.", "separate_reactants": {"about": "The zero of every level is the cluster alone at 1 mol/L, and the etchant together with its waters at 18.4 mol/L, which is pure water's 55.3 shared among such clusters, each in the continuum.", "cluster": {"centre": "Si2", "centre's_charge": 1.73, "centre's_neighbours": [{"atoms": "Si2–N5", "group": "NH₂, which leaves", "length_ang": 1.724, "bond_order": 0.8, "charge": -1.06, "hydrogen_bonds_accepted": 0}, {"atoms": "Si2–N1", "group": "NH₂", "length_ang": 1.724, "bond_order": 0.8, "charge": -1.06, "hydrogen_bonds_accepted": 0, "angle_from_the_leaving_atom": 103}, {"atoms": "Si2–N3", "group": "NH₂", "length_ang": 1.724, "bond_order": 0.8, "charge": -1.06, "hydrogen_bonds_accepted": 0, "angle_from_the_leaving_atom": 103}, {"atoms": "Si2–N4", "group": "NH₂", "length_ang": 1.724, "bond_order": 0.8, "charge": -1.06, "hydrogen_bonds_accepted": 0, "angle_from_the_leaving_atom": 123}], "highest_filled_eV": -9.204, "lowest_empty_eV": 0.841}, "etchant_with_its_waters": {"molecules": "3 H₂O", "highest_filled_eV": -11.383}}, "mechanism": "associative: the centre takes a new group, and the bond breaks afterwards", "lowest_path_found": [{"point": "the reactants' complex", "molecules": "SiH₈N₄ + 3 H₂O", "free_energy_at_25_C_kJ_per_mol": {"ωB97M-V": 16.4, "PBE0-D3(BJ)": 5.9, "r²SCAN-D4": 5.9, "LC-ωPBE-D3(BJ)": 15.1, "CCSD(T)": 19.9, "ωB97M-V in C-PCM": 22.2}, "energy_without_thermal_terms_by_ωB97M-V_kJ_per_mol": -42.2, "centre": "Si2", "centre's_charge": 1.76, "centre's_neighbours": [{"atoms": "Si2–N5", "group": "NH₂, which leaves", "length_ang": 1.737, "bond_order": 0.76, "charge": -1.03, "hydrogen_bonds_accepted": 1}, {"atoms": "Si2–N1", "group": "NH₂", "length_ang": 1.735, "bond_order": 0.77, "charge": -1.02, "hydrogen_bonds_accepted": 1, "angle_from_the_leaving_atom": 105}, {"atoms": "Si2–N3", "group": "NH₂", "length_ang": 1.714, "bond_order": 0.83, "charge": -1.05, "hydrogen_bonds_accepted": 0, "angle_from_the_leaving_atom": 122}, {"atoms": "Si2–N4", "group": "NH₂", "length_ang": 1.736, "bond_order": 0.77, "charge": -1.02, "hydrogen_bonds_accepted": 1, "angle_from_the_leaving_atom": 102}]}, {"point": "saddle 1", "what": "Between the two ends of its descents, Si2–O7 forms.", "unstable_mode_per_cm": "122i", "that_mode_mostly_changes": ["Si2–O7"], "free_energy_at_25_C_kJ_per_mol": {"ωB97M-V": 79.9, "PBE0-D3(BJ)": 76.8, "r²SCAN-D4": 67.9, "LC-ωPBE-D3(BJ)": 79.9, "CCSD(T)": 89.5, "ωB97M-V in C-PCM": 82.2}, "energy_without_thermal_terms_by_ωB97M-V_kJ_per_mol": 25.4, "centre": "Si2", "centre's_charge": 1.74, "centre's_neighbours": [{"atoms": "Si2–N5", "group": "NH₃, which leaves", "length_ang": 1.869, "bond_order": 0.51, "charge": -0.78, "hydrogen_bonds_accepted": 0}, {"atoms": "Si2–N1", "group": "NH₂", "length_ang": 1.703, "bond_order": 0.85, "charge": -1.04, "hydrogen_bonds_accepted": 0, "angle_from_the_leaving_atom": 107}, {"atoms": "Si2–N3", "group": "NH₂", "length_ang": 1.723, "bond_order": 0.81, "charge": -1.06, "hydrogen_bonds_accepted": 0, "angle_from_the_leaving_atom": 105}, {"atoms": "Si2–N4", "group": "NH₂", "length_ang": 1.703, "bond_order": 0.85, "charge": -1.04, "hydrogen_bonds_accepted": 0, "angle_from_the_leaving_atom": 107}, {"atoms": "Si2–O7", "group": "OH", "length_ang": 2.582, "bond_order": 0.14, "charge": -0.94, "hydrogen_bonds_accepted": 2, "angle_from_the_leaving_atom": 71}]}, {"point": "intermediate 1", "what": "an adduct", "molecules": "SiH₁₀N₄O + 2 H₂O", "free_energy_at_25_C_kJ_per_mol": {"ωB97M-V": -3.0, "PBE0-D3(BJ)": -8.8, "r²SCAN-D4": -13.6, "LC-ωPBE-D3(BJ)": -4.9, "CCSD(T)": -0.4, "ωB97M-V in C-PCM": 5.9}, "energy_without_thermal_terms_by_ωB97M-V_kJ_per_mol": -69.9, "note": "It's the same molecule as intermediate 2, but for its conformer and any protons away from the centre, with a like group named as the one that leaves. So no saddle need be crossed between them.", "centre": "Si2", "centre's_charge": 1.74, "centre's_neighbours": [{"atoms": "Si2–N5", "group": "NH₃, which leaves", "length_ang": 2.111, "bond_order": 0.35, "charge": -0.77, "hydrogen_bonds_accepted": 0}, {"atoms": "Si2–N1", "group": "NH₂", "length_ang": 1.768, "bond_order": 0.71, "charge": -1.0, "hydrogen_bonds_accepted": 1, "angle_from_the_leaving_atom": 85}, {"atoms": "Si2–N3", "group": "NH₂", "length_ang": 1.766, "bond_order": 0.72, "charge": -1.01, "hydrogen_bonds_accepted": 1, "angle_from_the_leaving_atom": 84}, {"atoms": "Si2–N4", "group": "NH₂", "length_ang": 1.734, "bond_order": 0.79, "charge": -1.05, "hydrogen_bonds_accepted": 0, "angle_from_the_leaving_atom": 86}, {"atoms": "Si2–O6", "group": "OH", "length_ang": 1.739, "bond_order": 0.6, "charge": -0.96, "hydrogen_bonds_accepted": 0, "angle_from_the_leaving_atom": 176}]}, {"point": "saddle 2", "what": "Between the two ends of its descents, Si2–N5 breaks.", "unstable_mode_per_cm": "120i", "that_mode_mostly_changes": ["Si2–N5"], "free_energy_at_25_C_kJ_per_mol": {"ωB97M-V": -1.0, "PBE0-D3(BJ)": -4.1, "r²SCAN-D4": -9.0, "LC-ωPBE-D3(BJ)": 0.8, "CCSD(T)": 4.0, "ωB97M-V in C-PCM": 4.3}, "energy_without_thermal_terms_by_ωB97M-V_kJ_per_mol": -58.3, "centre": "Si2", "centre's_charge": 1.77, "centre's_neighbours": [{"atoms": "Si2–N5", "group": "NH₃, which leaves", "length_ang": 2.57, "bond_order": 0.17, "charge": -0.83, "hydrogen_bonds_accepted": 0}, {"atoms": "Si2–N1", "group": "NH₂", "length_ang": 1.72, "bond_order": 0.81, "charge": -1.05, "hydrogen_bonds_accepted": 0, "angle_from_the_leaving_atom": 81}, {"atoms": "Si2–N3", "group": "NH₂", "length_ang": 1.754, "bond_order": 0.72, "charge": -1.01, "hydrogen_bonds_accepted": 1, "angle_from_the_leaving_atom": 82}, {"atoms": "Si2–N4", "group": "NH₂", "length_ang": 1.745, "bond_order": 0.75, "charge": -1.01, "hydrogen_bonds_accepted": 1, "angle_from_the_leaving_atom": 79}, {"atoms": "Si2–O7", "group": "OH", "length_ang": 1.693, "bond_order": 0.67, "charge": -0.94, "hydrogen_bonds_accepted": 0, "angle_from_the_leaving_atom": 178}]}, {"point": "the products' complex", "molecules": "SiH₉N₃O₂ + NH₃ + H₂O", "free_energy_at_25_C_kJ_per_mol": {"ωB97M-V": -45.3, "PBE0-D3(BJ)": -47.6, "r²SCAN-D4": -61.3, "LC-ωPBE-D3(BJ)": -46.1, "CCSD(T)": -41.8, "ωB97M-V in C-PCM": -28.3}, "energy_without_thermal_terms_by_ωB97M-V_kJ_per_mol": -109.7, "centre": "Si2", "centre's_charge": 1.75, "centre's_neighbours": [{"atoms": "Si2–N5", "group": "NH₃, which leaves", "length_ang": 3.96, "bond_order": 0, "charge": -0.84, "hydrogen_bonds_accepted": 1}, {"atoms": "Si2–N1", "group": "NH₂", "length_ang": 1.742, "bond_order": 0.76, "charge": -1.06, "hydrogen_bonds_accepted": 0}, {"atoms": "Si2–N3", "group": "NH₃", "length_ang": 2.039, "bond_order": 0.38, "charge": -0.76, "hydrogen_bonds_accepted": 0}, {"atoms": "Si2–N4", "group": "NH₃", "length_ang": 2.015, "bond_order": 0.39, "charge": -0.76, "hydrogen_bonds_accepted": 0}, {"atoms": "Si2–O7", "group": "OH", "length_ang": 1.674, "bond_order": 0.7, "charge": -0.97, "hydrogen_bonds_accepted": 0}, {"atoms": "Si2–O8", "group": "O", "length_ang": 1.602, "bond_order": 0.95, "charge": -1.17, "hydrogen_bonds_accepted": 1}]}], "barrier": {"at_25_C_kJ_per_mol": {"ωB97M-V": 79.9, "PBE0-D3(BJ)": 76.8, "r²SCAN-D4": 67.9, "LC-ωPBE-D3(BJ)": 79.9, "CCSD(T)": 89.5, "ωB97M-V in C-PCM": 82.2}, "range_over_the_methods_kJ_per_mol": 21.6, "that_range_as_percent_of_ωB97M-V's_barrier": 27, "by_ωB97M-V_it_runs": "from the separate reactants to saddle 1", "its_parts_by_ωB97M-V_kJ_per_mol": {"energy_in_a_vacuum": 13.6, "the_continuum": 11.9, "zero_point_energy": 9.8, "thermal_enthalpy": -3.7, "minus_T_times_entropy": 48.3}, "the_same_rise_by_the_structures'_B3LYP-D4_kJ_per_mol": 79.7}, "rates": [{"celsius": 25, "barrier_by_ωB97M-V_kJ_per_mol": 79.9, "log10_of_the_rate_per_second_in_pure_water": {"ωB97M-V": -1.2, "PBE0-D3(BJ)": -0.7, "r²SCAN-D4": 0.9, "LC-ωPBE-D3(BJ)": -1.2, "CCSD(T)": -2.9, "ωB97M-V in C-PCM": -1.6}}, {"celsius": 80, "barrier_by_ωB97M-V_kJ_per_mol": 89.1, "log10_of_the_rate_per_second_in_pure_water": {"ωB97M-V": -0.3, "PBE0-D3(BJ)": 0.2, "r²SCAN-D4": 1.5, "LC-ωPBE-D3(BJ)": -0.3, "CCSD(T)": -1.7, "ωB97M-V in C-PCM": -0.6}}, {"celsius": 160, "barrier_by_ωB97M-V_kJ_per_mol": 102.5, "log10_of_the_rate_per_second_in_pure_water": {"ωB97M-V": 0.6, "PBE0-D3(BJ)": 1.0, "r²SCAN-D4": 2.1, "LC-ωPBE-D3(BJ)": 0.6, "CCSD(T)": -0.5, "ωB97M-V in C-PCM": 0.3}}], "another_path": {"mechanism": "associative: the centre takes a new group, and the bond breaks afterwards", "points": ["the reactants' complex", {"point": "saddle 3", "what": "Between the two ends of its descents, Si2–O6 forms.", "unstable_mode_per_cm": "119i", "that_mode_mostly_changes": ["Si2–O6"], "free_energy_at_25_C_kJ_per_mol": {"ωB97M-V": 80.3, "PBE0-D3(BJ)": 77.2, "r²SCAN-D4": 68.2, "LC-ωPBE-D3(BJ)": 80.3, "CCSD(T)": 89.8, "ωB97M-V in C-PCM": 82.5}, "energy_without_thermal_terms_by_ωB97M-V_kJ_per_mol": 25.4, "centre": "Si2", "centre's_charge": 1.74, "centre's_neighbours": [{"atoms": "Si2–N5", "group": "NH₂, which leaves", "length_ang": 1.723, "bond_order": 0.81, "charge": -1.06, "hydrogen_bonds_accepted": 0}, {"atoms": "Si2–N1", "group": "NH₂", "length_ang": 1.703, "bond_order": 0.85, "charge": -1.04, "hydrogen_bonds_accepted": 0, "angle_from_the_leaving_atom": 102}, {"atoms": "Si2–N3", "group": "NH₂", "length_ang": 1.703, "bond_order": 0.85, "charge": -1.04, "hydrogen_bonds_accepted": 0, "angle_from_the_leaving_atom": 102}, {"atoms": "Si2–N4", "group": "NH₃", "length_ang": 1.869, "bond_order": 0.51, "charge": -0.78, "hydrogen_bonds_accepted": 0, "angle_from_the_leaving_atom": 105}, {"atoms": "Si2–O6", "group": "OH", "length_ang": 2.585, "bond_order": 0.14, "charge": -0.95, "hydrogen_bonds_accepted": 2, "angle_from_the_leaving_atom": 176}]}, {"point": "intermediate 2", "what": "an adduct", "molecules": "SiH₁₀N₄O + 2 H₂O", "free_energy_at_25_C_kJ_per_mol": {"ωB97M-V": -2.9, "PBE0-D3(BJ)": -8.8, "r²SCAN-D4": -13.6, "LC-ωPBE-D3(BJ)": -4.8, "CCSD(T)": -0.7, "ωB97M-V in C-PCM": 5.9}, "energy_without_thermal_terms_by_ωB97M-V_kJ_per_mol": -69.5, "note": "It's the same molecule as intermediate 1, but for its conformer and any protons away from the centre, with a like group named as the one that leaves. So no saddle need be crossed between them.", "centre": "Si2", "centre's_charge": 1.74, "centre's_neighbours": [{"atoms": "Si2–N5", "group": "NH₂, which leaves", "length_ang": 1.773, "bond_order": 0.71, "charge": -1.0, "hydrogen_bonds_accepted": 1}, {"atoms": "Si2–N1", "group": "NH₂", "length_ang": 1.734, "bond_order": 0.79, "charge": -1.05, "hydrogen_bonds_accepted": 0, "angle_from_the_leaving_atom": 118}, {"atoms": "Si2–N3", "group": "NH₂", "length_ang": 1.762, "bond_order": 0.72, "charge": -1.01, "hydrogen_bonds_accepted": 1, "angle_from_the_leaving_atom": 117}, {"atoms": "Si2–N4", "group": "NH₃", "length_ang": 2.111, "bond_order": 0.35, "charge": -0.77, "hydrogen_bonds_accepted": 0, "angle_from_the_leaving_atom": 84}, {"atoms": "Si2–O8", "group": "OH", "length_ang": 1.738, "bond_order": 0.6, "charge": -0.96, "hydrogen_bonds_accepted": 0, "angle_from_the_leaving_atom": 96}]}, "intermediate 1", "saddle 2", "the products' complex"], "barrier_at_25_C_kJ_per_mol": {"ωB97M-V": 80.3, "PBE0-D3(BJ)": 77.2, "r²SCAN-D4": 68.2, "LC-ωPBE-D3(BJ)": 80.3, "CCSD(T)": 89.8, "ωB97M-V in C-PCM": 82.5}}, "net_reaction": {"about": "That bond's reaction with the neutral reagent, between separate molecules in the continuum with no explicit water, each at 1 mol/L but for water, which is pure. Against eight measured equilibria, ωB97M-V's net reactions are 28 kJ/mol (109%) too favourable for the four in which HF replaces a borate's OH, and 6 (47%) off on average for the rest.", "smiles": "N[Si](N)(N)N + O >> N + N[Si](N)(N)O", "free_energy_at_25_C_kJ_per_mol": {"ωB97M-V": -51.2, "PBE0-D3(BJ)": -48.8, "r²SCAN-D4": -53.6, "LC-ωPBE-D3(BJ)": -48.7, "CCSD(T)": -50.5, "ωB97M-V in C-PCM": -54.9}, "energy_without_thermal_terms_by_ωB97M-V_kJ_per_mol": -41.9}, "starts_in_the_search": 9020, "series": ["Si–NH₂, with NH₂ or OH on the centre, in which what changes is the number of OH groups on the centre", "Si–NH₂, with NH₂ or F on the centre, in which what changes is the number of F groups on the centre", "Si–NH₂, with NH₂ or NHSiH₃ on the centre, in which what changes is the number of NHSiH₃ groups on the centre", "Si(NH₂)₃ bound to N, in which what changes is the group that leaves", "Si(NH₂)₃–NH₂ with each etchant"], "structures_ang": {"the separate cluster": ["N -1.198 -1.166 0.421", "Si 0.000 -0.001 -0.001", "N 0.064 1.573 0.702", "N -0.334 0.322 -1.661", "N 1.466 -0.730 0.536", "H -1.166 -1.616 1.333", "H -2.162 -1.032 0.125", "H -0.646 2.262 0.464", "H 0.356 1.682 1.670", "H -0.529 -0.448 -2.296", "H 0.169 1.063 -2.143", "H 2.333 -0.197 0.517", "H 1.647 -1.711 0.332"], "the reactants' complex": ["N -1.438 -0.369 -0.111", "Si -0.140 0.096 -1.164", "N -0.906 0.859 -2.494", "N 0.979 1.228 -0.471", "N 0.833 -1.332 -1.342", "O -1.599 0.967 2.379", "O 1.198 0.669 2.306", "O 1.577 -1.997 1.386", "H -2.385 -0.216 -0.458", "H -1.382 -1.299 0.304", "H -0.360 1.424 -3.140", "H -1.683 0.410 -2.976", "H 1.961 1.100 -0.716", "H 0.750 2.219 -0.558", "H 1.721 -1.235 -1.838", "H 0.358 -2.166 -1.691", "H -1.568 0.522 1.488", "H -2.151 0.389 2.926", "H 1.168 0.922 1.346", "H 0.254 0.747 2.565", "H 1.347 -1.818 0.441", "H 1.464 -1.121 1.817"], "saddle 1": ["N 1.387 -0.382 1.510", "Si 0.530 -1.048 0.197", "N 1.604 -2.277 -0.357", "N -0.978 -1.837 0.158", "N 0.519 0.234 -1.163", "O 0.636 2.776 0.451", "O -1.045 0.884 0.872", "O -2.412 0.912 -1.298", "H 0.988 0.350 2.087", "H 2.044 -0.969 2.018", "H 1.327 -2.900 -1.111", "H 2.607 -2.110 -0.382", "H -1.824 -1.380 0.478", "H -1.009 -2.848 0.272", "H 1.126 -0.036 -1.944", "H -0.434 0.386 -1.536", "H 0.830 1.158 -0.819", "H -0.082 2.094 0.714", "H 0.155 3.499 0.023", "H -1.438 0.718 1.740", "H -2.554 1.839 -1.538", "H -1.976 0.937 -0.372"], "intermediate 1": ["N -1.469 0.131 0.002", "Si 0.084 0.935 -0.259", "N 1.477 -0.090 -0.619", "N 0.358 2.576 0.230", "N 0.487 0.411 1.745", "O -0.320 1.275 -1.915", "O -1.746 -2.612 -0.229", "O 1.046 -2.860 -0.355", "H -1.876 0.218 0.933", "H -2.178 0.426 -0.669", "H 2.273 -0.032 0.017", "H 1.833 0.002 -1.570", "H 0.039 3.335 -0.366", "H 0.454 2.880 1.194", "H 0.450 -0.604 1.877", "H 1.416 0.711 2.054", "H -0.181 0.817 2.407", "H 0.397 1.672 -2.427", "H -2.179 -2.770 -1.082", "H -1.624 -1.614 -0.181", "H 1.194 -1.880 -0.461", "H 0.066 -2.927 -0.324"], "saddle 2": ["N -1.323 0.975 -2.010", "Si -0.154 0.390 -0.892", "N -0.153 -1.293 -0.396", "N 0.415 1.460 0.364", "N -2.207 0.449 0.652", "O 2.060 -2.213 1.010", "O 1.169 0.385 -1.948", "O 1.894 0.213 2.434", "H -1.118 0.886 -3.003", "H -2.320 0.911 -1.834", "H -0.103 -1.926 -1.196", "H -0.927 -1.604 0.188", "H 1.366 0.656 1.717", "H -0.284 1.963 0.906", "H -2.629 1.379 0.711", "H -2.946 -0.184 0.334", "H 1.098 2.137 0.020", "H 2.066 -0.675 2.053", "H 1.987 0.015 -1.589", "H -1.982 0.172 1.611", "H 1.285 -1.870 0.472", "H 2.807 -2.225 0.393"], "the products' complex": ["N 1.606 -0.014 -1.195", "Si 0.432 -0.032 0.092", "N -0.562 -1.482 -0.940", "N 1.403 1.523 0.929", "N -3.238 0.339 -1.350", "O 2.486 -0.781 3.071", "O -0.871 1.008 -0.066", "O 0.542 -0.949 1.400", "H 1.695 -0.797 -1.838", "H 2.508 0.439 -1.075", "H -0.833 -1.240 -1.897", "H -1.418 -1.746 -0.446", "H 1.486 2.339 0.316", "H 0.895 1.831 1.762", "H -3.746 -0.441 -0.925", "H -3.124 0.106 -2.339", "H 2.346 1.275 1.241", "H 2.245 -0.083 3.697", "H -1.700 0.709 -0.535", "H -3.865 1.146 -1.314", "H 0.008 -2.330 -0.993", "H 1.704 -0.822 2.405"], "saddle 3": ["N -0.945 -0.606 1.757", "Si -0.955 0.521 0.480", "N -0.203 2.044 0.357", "N -0.564 -0.416 -1.089", "N -2.626 0.923 0.357", "O 1.538 -0.165 0.504", "O 1.141 -2.648 -0.010", "O 2.101 0.776 -1.815", "H -1.669 -0.549 2.469", "H -0.080 -1.002 2.108", "H 0.802 2.148 0.442", "H -0.712 2.870 0.661", "H 0.185 0.045 -1.632", "H -1.388 -0.503 -1.695", "H -3.337 0.203 0.463", "H -2.936 1.637 -0.298", "H 1.400 -1.697 0.266", "H 1.963 0.144 1.315", "H 2.678 0.135 -2.254", "H 1.822 -2.923 -0.640", "H 1.996 0.432 -0.856", "H -0.213 -1.368 -0.888"], "intermediate 2": ["N 1.284 1.109 1.987", "Si 0.128 0.464 0.866", "N -0.696 1.470 -0.323", "N 1.705 0.425 -0.536", "N 0.098 -1.290 0.614", "O -1.886 0.130 -2.495", "O -0.960 -2.391 -1.694", "O -1.243 0.512 1.933", "H 0.957 1.563 2.835", "H 2.214 1.429 1.731", "H -0.125 2.117 -0.864", "H -1.482 1.993 0.062", "H 2.501 -0.140 -0.226", "H 1.396 0.031 -1.428", "H 1.008 -1.746 0.534", "H 2.077 1.357 -0.741", "H -0.607 -1.975 -0.848", "H -1.478 0.602 -1.718", "H -1.645 -0.807 -2.328", "H -1.650 -3.005 -1.402", "H -1.165 -0.052 2.714", "H -0.430 -1.795 1.326"]}, "run_times": ["search by a learned potential (OrbMol-v2) plus a model of solvation, 4 runs (9 to 22 atoms): 99 to 1,044 s each on 16 vCPUs (AMD EPYC).", "convergence of saddles, with the descents to their ends, by B3LYP-D4 in C-PCM water, in PySCF, 3 runs (22 atoms): 319 to 411 s each on 8 vCPUs (AMD EPYC).", "relaxation of the lowest candidates by B3LYP-D4 in C-PCM water, in PySCF, 4 runs (22 atoms): 216 to 288 s each on 8 vCPUs (AMD EPYC).", "vibrations by B3LYP-D4 in C-PCM water, in PySCF, 7 runs (22 atoms): 253 to 413 s each on 16 vCPUs (AMD EPYC, Intel Xeon).", "relaxation of the lowest candidates by B3LYP-D4 in C-PCM water, in PySCF, 5 runs (3 to 13 atoms): 17 to 146 s each on 4 vCPUs (AMD EPYC, Intel Xeon).", "vibrations by B3LYP-D4 in C-PCM water, in PySCF, 5 runs (3 to 13 atoms): 7 to 191 s each on 4 vCPUs (AMD EPYC, Intel Xeon).", "search by a learned potential (OrbMol-v2) plus a model of solvation, 2 runs (3 to 4 atoms): 10 to 14 s each on 4 vCPUs (AMD EPYC).", "def2-TZVPD single points in PySCF, in four functionals in SMD water, and in ωB97M-V also in C-PCM and a vacuum, 12 runs (3 to 22 atoms): 14 to 543 s each on 4 vCPUs (AMD EPYC, Intel Xeon)."]}